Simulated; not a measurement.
{"formula": "AcAl3(BO3)4", "space_group": "R32", "property": "refractive index and optical absorption", "method": {"name": "r²SCAN by independent particles, moved to HSE06's gap, without excitons, local fields, phonons or spin–orbit coupling", "program": "dft", "known_error": "In our tests on 54 crystals with direct gaps over 1.2 eV, it missed the refractive index measured below the gap by 3% on average, while Abbe numbers were about a quarter too high, and absorption near the edge was often only half the measured."}, "notes": ["The onsets share the error of HSE06's gap. In our tests on 19 crystals other than halides to which it gave over 6 eV, HSE06 missed the measured gap, mostly an edge of absorption, by 0.65 eV on average, and was usually too narrow.", "Coordinates of k are in the reciprocal axes of the conventional cell.", "The remaining notes are on the crystal's structure and ground state.", "The gap in r²SCAN is typically 20 to 30% too narrow, by our tests."], "values": {"refractive_index_at_long_wavelengths": 1.73, "electronic_permittivity": 3.01, "refractive_index_at_589_nm": 1.75, "refractive_index_at_589_nm_by_polarisation": {"across c": 1.77, "along c": 1.71}, "birefringence_at_long_wavelengths": 0.055, "birefringence_at_589_nm": 0.057, "abbe_number": 79, "onset_of_direct_absorption_at_1_per_μm_eV": 7.84, "onset_above_band_gap_eV": 0.61, "onset_of_direct_absorption_at_10_per_μm_eV": 8.57, "direct_absorption_at_589_nm_per_μm": 0, "efficiency_of_an_ideal_solar_cell_0.5_μm_thick_by_direct_absorption_percent": 0.0}, "structure": {"cell": {"a": 9.413, "c": 7.45}, "sites": [["Al", "9d", 0.5568, 0, 0], ["Ac", "3a", 0, 0, 0], ["B", "3b", 0, 0, 0.5], ["B", "9e", 0.4385, 0, 0.5], ["O", "9e", 0.5877, 0, 0.5], ["O", "9e", 0.8515, 0, 0.5], ["O", "18f", 0.0351, 0.2251, 0.1988]], "relaxed_in": "r²SCAN", "starting_structure": "a calculated one from the Alexandria database"}, "ground_state": {"method": "r²SCAN", "program": "dft", "energy_above_hull_meV_per_atom": 23, "magnetic_order": "none"}, "notes_on_the_results": {"notes": ["Every transition is moved up by 1.10 eV, which makes the least direct gap 7.45 eV, as in HSE06. The band gap in HSE06 is 7.23 eV, and without phonons nothing is absorbed between the two.", "The transition across r²SCAN's least direct gap, at a point near k = (0, 0, 0.54), is forbidden or nearly so: its Kane energy 2|p|²/m is under 0.01 eV. The first transition at that point whose mean Kane energy is 1 eV or more lies 1.32 eV higher.", "Direct absorption that is under 1 per μm, but can still matter in a thick piece, begins at the least direct gap of 7.45 eV.", "Some polarisation reaches 1 per μm at 7.79 eV, and at 7.99 eV all of them do, a spread of 0.19 eV. By axis, it is first reached at 7.79 eV across c and 7.99 eV along c. In between, the strongest absorption falls back to 1.2 per μm, at 7.97 eV.", "Up to 14 eV, the mean ε₂, smoothed by 0.1 eV, has peaks of 3.7 at 9.9 eV and 3.8 at 11.4 eV."]}, "run_times": {"this_property": ["HSE06 single point with band energies (20 atoms, 28 k-points, bands at 5 k-points): 50 s on 16 vCPUs (Intel Xeon).", "r²SCAN single point with independent-particle optics, 2 runs (20 atoms, 100 k-points): 34 s (1 k-point for the optics, 47 empty bands) and 4.1 min (63 empty bands, k·p interpolation between the k-points) on 4 vCPUs (Intel Xeon).", "Together these used 32 vCPU-minutes."]}}